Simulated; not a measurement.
{"material": "amorphous Hf₀.₈Al₀.₂O₁.₉ on 3C-SiC", "family": "amorphous insulators on silicon, germanium and other cubic channels", "design": {"channel": "3C-SiC", "host": "Hf", "guest": "Al", "share": 0.2, "nitrogen": 0}, "what": "one cell of amorphous Hf₀.₈Al₀.₂O₁.₉", "formula": "Al8Hf32O76", "method": "Quenched from the melt with the learned potential PET-MAD, which also gave the vibrations, and relaxed with its cell in r²SCAN (our DFT code). The gap with vibrations is from one snapshot, so its difference from the gap at rest is noisy. A gap is at Γ. It passes over one filled level for every 20 anions, and up to as many empty ones that are spread over fewer than ten atoms. The optical permittivity is from r²SCAN in VASP.", "check_against_measurements": {"summary": "This method failed its check, against internal photoemission from one group on 12 channels and photoemission from seven groups on silicon. Between channels, a change in the insulator's conduction edge over the channel's valence edge was 0.68 eV off (root mean square), where 0.5 was allowed and predicting no change gives 0.70. A change of insulator was 0.69 eV off for electrons, against 0.64, and 0.87 for holes, against 0.92. Without silica, both were about twice as far off as predicting no change. Against internal photoemission, the conduction edges of insulators other than silica lay 0.5 eV too low on silicon, on average, and 0.5 eV too high on germanium. Barriers for holes were 0.7 eV too high on average, and Al₂O₃'s and HfO₂'s on silicon 0.9 to 2.3 eV too high. Nine of the alloy channels weren't compared, SiGe among them. The channel's gap, which the barrier for electrons subtracts, is unchecked, as are the density, the permittivity and the bonds.", "properties": {}}, "caveats": ["By our own rule, a cell is partly crystallised if its cations' strongest Bragg peak is over half a perfect crystal's. Glassy ones have 0.15 to 0.4 of it, and some lie between.", "The hybrid's gaps of these glasses can miss those of real films by about 2 eV either way. Silica's is 9.9 eV against a measured 8.9 (Afanas'ev and Stesmans, 2000)."], "quench_ps": 13.8, "partly_crystallised": false, "density_g_cm3": 7.54, "optical_permittivity_zz": 3.611, "gap_ev": {"r2scan": 4.826, "hse06": 5.817, "dielectric_dependent_pbe0": 6.848, "dielectric_dependent_pbe0_with_vibrations": 6.465}, "cations": {"Al": {"anions_around": 4.625, "median_bond_angstrom": 1.8}, "Hf": {"anions_around": 6.469, "median_bond_angstrom": 2.113}}, "largest_force_left_ev_angstrom": 0.035, "structure_from_learned_potential": {"lattice_angstrom": [[11.66, 0.0, 0.0], [0.0, 11.66, 0.0], [0.0, 0.0, 11.66]], "sites_fractional": [["Al", 0.4413, 0.9368, 0.2351], ["O", 0.5618, 0.1769, 0.6563], ["O", 0.7979, 0.3298, 0.3115], ["O", 0.8652, 0.4369, 0.0209], ["O", 0.0263, 0.8286, 0.8804], ["O", 0.3612, 0.2052, 0.3832], ["Hf", 0.5307, 0.521, 0.4621], ["Al", 0.6548, 0.3755, 0.2734], ["O", 0.9862, 0.5608, 0.2591], ["Hf", 0.2617, 0.8172, 0.3668], ["O", 0.2776, 0.7164, 0.0012], ["O", 0.7909, 0.087, 0.3184], ["Hf", 0.2187, 0.8764, 0.6409], ["Hf", 0.7134, 0.1234, 0.1739], ["O", 0.249, 0.4913, 0.1857], ["O", 0.2927, 0.385, 0.9592], ["O", 0.7516, 0.2988, 0.5947], ["Hf", 0.5254, 0.1819, 0.826], ["O", 0.6779, 0.0451, 0.785], ["O", 0.1457, 0.1448, 0.793], ["Hf", 0.5796, 0.5244, 0.7814], ["Al", 0.9329, 0.2999, 0.0325], ["O", 0.5514, 0.0368, 0.2401], ["O", 0.5539, 0.3516, 0.8523], ["Al", 0.2519, 0.1779, 0.6895], ["Hf", 0.6329, 0.8459, 0.7978], ["O", 0.177, 0.1666, 0.5371], ["O", 0.6672, 0.4064, 0.1194], ["O", 0.1268, 0.3828, 0.3655], ["O", 0.0257, 0.3368, 0.1541], ["O", 0.3037, 0.9744, 0.2994], ["O", 0.9468, 0.0752, 0.8667], ["O", 0.8056, 0.855, 0.2597], ["O", 0.9902, 0.4059, 0.6988], ["Hf", 0.0944, 0.9891, 0.857], ["Hf", 0.5119, 0.8472, 0.4866], ["O", 0.4721, 0.0224, 0.4649], ["O", 0.6857, 0.8991, 0.4715], ["O", 0.5977, 0.5182, 0.297], ["Hf", 0.9297, 0.5931, 0.0715], ["Hf", 0.5213, 0.1654, 0.3607], ["O", 0.0696, 0.9612, 0.6729], ["Hf", 0.7055, 0.3692, 0.9489], ["O", 0.535, 0.4301, 0.6206], ["O", 0.9614, 0.7592, 0.1387], ["O", 0.4159, 0.8811, 0.0991], ["Hf", 0.8261, 0.4488, 0.6362], ["Al", 0.3037, 0.6257, 0.1245], ["O", 0.1159, 0.7159, 0.3925], ["O", 0.143, 0.7254, 0.6866], ["Al", 0.8051, 0.9472, 0.3812], ["Hf", 0.9548, 0.7514, 0.3172], ["Hf", 0.0678, 0.5687, 0.6765], ["Hf", 0.6685, 0.0374, 0.6035], ["O", 0.4513, 0.8183, 0.3288], ["Hf", 0.8305, 0.2192, 0.4547], ["O", 0.1969, 0.0013, 0.9902], ["O", 0.7397, 0.9887, 0.0723], ["Hf", 0.8869, 0.7494, 0.813], ["Hf", 0.749, 0.7059, 0.5618], ["Hf", 0.783, 0.078, 0.9237], ["O", 0.6268, 0.5374, 0.9523], ["Hf", 0.998, 0.2438, 0.7923], ["O", 0.9792, 0.1987, 0.6251], ["O", 0.9933, 0.183, 0.4099], ["O", 0.3068, 0.0353, 0.6401], ["O", 0.5572, 0.9061, 0.6539], ["O", 0.9251, 0.3859, 0.4817], ["O", 0.5698, 0.344, 0.4222], ["O", 0.2697, 0.6914, 0.2537], ["O", 0.4385, 0.0578, 0.9009], ["O", 0.833, 0.6867, 0.9629], ["O", 0.7762, 0.8785, 0.9014], ["O", 0.4914, 0.8165, 0.8967], ["O", 0.0011, 0.6211, 0.839], ["O", 0.2032, 0.3314, 0.6725], ["Hf", 0.3154, 0.4104, 0.7957], ["O", 0.4154, 0.5444, 0.789], ["O", 0.1334, 0.512, 0.5296], ["Hf", 0.9657, 0.4, 0.3032], ["Hf", 0.7884, 0.8138, 0.0909], ["O", 0.1918, 0.538, 0.796], ["O", 0.8899, 0.6262, 0.6556], ["O", 0.845, 0.1871, 0.0837], ["O", 0.7833, 0.6284, 0.165], ["O", 0.5974, 0.2421, 0.2273], ["O", 0.6269, 0.7579, 0.0851], ["O", 0.7892, 0.8326, 0.6833], ["O", 0.058, 0.3118, 0.9434], ["O", 0.9525, 0.9137, 0.413], ["O", 0.4539, 0.6269, 0.1033], ["O", 0.8448, 0.6974, 0.4282], ["O", 0.1029, 0.5679, 0.0238], ["O", 0.5723, 0.6884, 0.508], ["Hf", 0.3444, 0.933, 0.9472], ["Hf", 0.0189, 0.0437, 0.5221], ["O", 0.3386, 0.8099, 0.5244], ["O", 0.3631, 0.538, 0.4266], ["O", 0.835, 0.055, 0.5418], ["O", 0.7457, 0.4489, 0.7844], ["Hf", 0.0879, 0.3251, 0.5353], ["O", 0.7139, 0.5341, 0.5405], ["Hf", 0.6259, 0.5755, 0.1253], ["Hf", 0.2068, 0.546, 0.3632], ["Hf", 0.1608, 0.4125, 0.0556], ["Al", 0.4856, 0.7598, 0.0371], ["O", 0.654, 0.1574, 0.4728], ["O", 0.6489, 0.1898, 0.9675], ["O", 0.6463, 0.6829, 0.7455], ["O", 0.8428, 0.2596, 0.8789], ["Al", 0.601, 0.2984, 0.5708], ["O", 0.3706, 0.2408, 0.7661], ["O", 0.245, 0.8683, 0.8156], ["Hf", 0.1579, 0.6948, 0.8773], ["Hf", 0.3008, 0.0683, 0.4599], ["O", 0.1686, 0.9428, 0.4722]]}, "structure_after_r2scan": {"lattice_angstrom": [[11.753, -0.069, -0.06], [-0.069, 11.602, 0.01], [-0.06, 0.01, 11.539]], "sites_fractional": [["Al", 0.44, 0.937, 0.2365], ["O", 0.5614, 0.1755, 0.6535], ["O", 0.7965, 0.3278, 0.3095], ["O", 0.8695, 0.4377, 0.0198], ["O", 0.0288, 0.8275, 0.885], ["O", 0.365, 0.2069, 0.3824], ["Hf", 0.5307, 0.5191, 0.4592], ["Al", 0.6546, 0.375, 0.2713], ["O", 0.9841, 0.5636, 0.2559], ["Hf", 0.2574, 0.8197, 0.3657], ["O", 0.2871, 0.7161, 0.0012], ["O", 0.791, 0.0842, 0.3169], ["Hf", 0.2139, 0.8766, 0.6421], ["Hf", 0.7133, 0.1258, 0.1714], ["O", 0.2541, 0.4876, 0.1947], ["O", 0.2944, 0.388, 0.9678], ["O", 0.7522, 0.2969, 0.5943], ["Hf", 0.526, 0.1833, 0.8238], ["O", 0.6782, 0.0444, 0.7844], ["O", 0.1511, 0.1395, 0.7968], ["Hf", 0.5772, 0.5233, 0.7792], ["Al", 0.9354, 0.2998, 0.0293], ["O", 0.5518, 0.0352, 0.2404], ["O", 0.5559, 0.3512, 0.8516], ["Al", 0.2512, 0.1776, 0.6903], ["Hf", 0.6336, 0.845, 0.7995], ["O", 0.185, 0.1757, 0.5378], ["O", 0.6727, 0.4076, 0.1178], ["O", 0.1215, 0.3867, 0.3666], ["O", 0.0251, 0.3353, 0.1559], ["O", 0.3039, 0.977, 0.2981], ["O", 0.9532, 0.0769, 0.8748], ["O", 0.8059, 0.8516, 0.2559], ["O", 0.9847, 0.4073, 0.7013], ["Hf", 0.0965, 0.9887, 0.8647], ["Hf", 0.506, 0.8442, 0.4895], ["O", 0.4709, 0.021, 0.4659], ["O", 0.6831, 0.8948, 0.4692], ["O", 0.5996, 0.5181, 0.2948], ["Hf", 0.9333, 0.5985, 0.0509], ["Hf", 0.5222, 0.1649, 0.3586], ["O", 0.0675, 0.9598, 0.6748], ["Hf", 0.7091, 0.3696, 0.9473], ["O", 0.5384, 0.4288, 0.6174], ["O", 0.9608, 0.7618, 0.1286], ["O", 0.4185, 0.8807, 0.0994], ["Hf", 0.8242, 0.4492, 0.6356], ["Al", 0.3064, 0.6227, 0.1275], ["O", 0.1127, 0.7173, 0.3917], ["O", 0.1334, 0.7272, 0.693], ["Al", 0.8029, 0.9428, 0.3786], ["Hf", 0.9509, 0.7451, 0.3104], ["Hf", 0.0653, 0.5669, 0.682], ["Hf", 0.6693, 0.0352, 0.6021], ["O", 0.446, 0.8177, 0.33], ["Hf", 0.8308, 0.2168, 0.4535], ["O", 0.2009, 0.9973, 0.998], ["O", 0.7369, 0.9902, 0.0704], ["Hf", 0.8897, 0.7535, 0.8095], ["Hf", 0.7459, 0.7074, 0.5589], ["Hf", 0.7877, 0.0793, 0.9226], ["O", 0.6258, 0.5373, 0.9501], ["Hf", 0.0082, 0.245, 0.7925], ["O", 0.9819, 0.1966, 0.6259], ["O", 0.9937, 0.181, 0.4117], ["O", 0.3049, 0.0345, 0.6415], ["O", 0.557, 0.9038, 0.6549], ["O", 0.924, 0.3844, 0.4811], ["O", 0.5727, 0.3426, 0.4191], ["O", 0.266, 0.6913, 0.2538], ["O", 0.4361, 0.0641, 0.9032], ["O", 0.8225, 0.6873, 0.9514], ["O", 0.7838, 0.8834, 0.8988], ["O", 0.4908, 0.8187, 0.8946], ["O", 0.9973, 0.6185, 0.8563], ["O", 0.1849, 0.3282, 0.6911], ["Hf", 0.3097, 0.4101, 0.8022], ["O", 0.4138, 0.5404, 0.7854], ["O", 0.1346, 0.5114, 0.5371], ["Hf", 0.9622, 0.4033, 0.3008], ["Hf", 0.7869, 0.8139, 0.085], ["O", 0.19, 0.541, 0.8014], ["O", 0.8911, 0.6284, 0.6591], ["O", 0.8466, 0.1877, 0.0828], ["O", 0.7879, 0.6311, 0.1554], ["O", 0.596, 0.2419, 0.2227], ["O", 0.6254, 0.7581, 0.078], ["O", 0.7877, 0.8342, 0.6812], ["O", 0.0634, 0.3142, 0.9457], ["O", 0.9493, 0.9122, 0.4126], ["O", 0.4553, 0.6246, 0.1078], ["O", 0.8431, 0.6968, 0.4267], ["O", 0.1126, 0.5704, 0.032], ["O", 0.5705, 0.6866, 0.5059], ["Hf", 0.3467, 0.9346, 0.9483], ["Hf", 0.0159, 0.0392, 0.5209], ["O", 0.3332, 0.8089, 0.5261], ["O", 0.363, 0.5368, 0.4293], ["O", 0.8344, 0.0529, 0.5427], ["O", 0.7436, 0.4498, 0.7829], ["Hf", 0.085, 0.3252, 0.5365], ["O", 0.7148, 0.5344, 0.5372], ["Hf", 0.6288, 0.5771, 0.1229], ["Hf", 0.2067, 0.5471, 0.3664], ["Hf", 0.163, 0.4111, 0.065], ["Al", 0.4818, 0.7572, 0.0355], ["O", 0.6556, 0.155, 0.4703], ["O", 0.6535, 0.1911, 0.9637], ["O", 0.6431, 0.6833, 0.742], ["O", 0.8501, 0.2616, 0.8779], ["Al", 0.6029, 0.2971, 0.569], ["O", 0.3711, 0.2464, 0.7599], ["O", 0.2453, 0.869, 0.8172], ["Hf", 0.1587, 0.6958, 0.8841], ["Hf", 0.3018, 0.0712, 0.46], ["O", 0.1666, 0.9463, 0.4706]]}, "run_times": ["r²SCAN and HSE06 on the channel's crystal in our DFT code (8 atoms): 9 s on 16 vCPUs (AMD EPYC).", "melt, quench and vibrations of the glass with PET-MAD, 6 runs (116 atoms): 1,861 to 2,797 s each on 4 vCPUs (AMD EPYC).", "r²SCAN relaxation of the glass in our DFT code, 6 runs (116 atoms): 190 to 754 s each on 16 vCPUs (AMD EPYC, Intel Xeon).", "levels of the glass in our DFT code, once with HSE06 and twice with dielectric-dependent PBE0, 6 runs (116 atoms): 586 to 992 s each on 16 vCPUs (AMD EPYC, Intel Xeon).", "melt and quench of the insulator on the channel with PET-MAD, 10 runs (237 atoms): 567 to 1,120 s each on 16 vCPUs (AMD EPYC, Intel Xeon).", "r²SCAN relaxation of the stack in our DFT code, 10 runs (237 atoms): 98 to 261 s each on 16 vCPUs (AMD EPYC, Intel Xeon)."]}